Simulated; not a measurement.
{"formula": "Ba5Nb2O9(O2)", "space_group": "C2/c", "property": "infrared spectrum", "method": {"name": "r²SCAN, from the harmonic vibrations at Γ and the Born charges", "program": "dft", "known_error": "In our tests of r²SCAN on 200 measured infrared and Raman lines of 41 crystals, half of the frequencies were within 1.6% and nine in ten within 7%, soft ones worst, but no intensity was compared with a measurement."}, "notes": ["By symmetry, the optical modes are 26Ag + 28Bg, seen in Raman spectra alone; and 25Au + 26Bu, seen in infrared spectra alone.", "Only a few kinds of bond are examined in naming a mode's motion, so it may also stretch others.", "The lines are at their harmonic, transverse frequencies, and a negative one is imaginary. Stability away from Γ wasn't calculated. Intensities are areas, averaged over directions and for a mole of the formula as it's written. A relative one has the largest as 100, and is null where symmetry forbids the line. Brackets give the direction of the field that is absorbed. Only the main shares of the kinetic energy are given.", "The remaining notes are on the crystal's structure and ground state.", "In a wide-gap oxide of Ti, V, Nb, Ta, Mo or W, the gap in r²SCAN is typically 0 to 15% below the measured edge of absorption, by our tests."], "caution": "Some of these results are doubtful; see the notes after them.", "values": {"infrared_active_lines": 51, "strongest_line_cm-1": 283, "its_intensity_km_per_mol": 1904, "total_intensity_km_per_mol": 15405, "highest_polar_longitudinal_frequency_cm-1": 799, "lines": [{"frequency_cm-1": -17, "symmetry": "Bu (⊥ b)", "relative_intensity": 2, "raman_active": false, "kinetic_energy": "O 66%, Ba 34%"}, {"frequency_cm-1": 30, "symmetry": "Au (∥ b)", "relative_intensity": 12, "raman_active": false, "kinetic_energy": "O 55%, Ba 45%"}, {"frequency_cm-1": 34, "symmetry": "Bu (⊥ b)", "relative_intensity": 0, "raman_active": false, "kinetic_energy": "O 96%"}, {"frequency_cm-1": 35, "symmetry": "Bg", "relative_intensity": null, "raman_active": true, "kinetic_energy": "O 94%"}, {"frequency_cm-1": 41, "symmetry": "Ag", "relative_intensity": null, "raman_active": true, "kinetic_energy": "Ba 68%, Nb 18%"}, {"frequency_cm-1": 43, "symmetry": "Bu (⊥ b)", "relative_intensity": 0, "raman_active": false, "kinetic_energy": "Ba 63%, O 22%, Nb 15%"}, {"frequency_cm-1": 44, "symmetry": "Bg", "relative_intensity": null, "raman_active": true, "kinetic_energy": "Ba 74%"}, {"frequency_cm-1": 44, "symmetry": "Au (∥ b)", "relative_intensity": 0, "raman_active": false, "kinetic_energy": "Ba 65%, O 20%"}, {"frequency_cm-1": 55, "symmetry": "Bg", "relative_intensity": null, "raman_active": true, "kinetic_energy": "Ba 79%, O 17%"}, {"frequency_cm-1": 68, "symmetry": "Bu (⊥ b)", "relative_intensity": 9, "raman_active": false, "kinetic_energy": "Ba 82%"}, {"frequency_cm-1": 70, "symmetry": "Bg", "relative_intensity": null, "raman_active": true, "kinetic_energy": "Ba 82%"}, {"frequency_cm-1": 72, "symmetry": "Ag", "relative_intensity": null, "raman_active": true, "kinetic_energy": "Ba 77%, Nb 18%"}, {"frequency_cm-1": 78, "symmetry": "Au (∥ b)", "relative_intensity": 14, "raman_active": false, "kinetic_energy": "Ba 78%, O 21%"}, {"frequency_cm-1": 81, "symmetry": "Bg", "relative_intensity": null, "raman_active": true, "kinetic_energy": "O 48%, Ba 45%"}, {"frequency_cm-1": 82, "symmetry": "Ag", "relative_intensity": null, "raman_active": true, "kinetic_energy": "Ba 63%, O 33%"}, {"frequency_cm-1": 86, "symmetry": "Bu (⊥ b)", "relative_intensity": 0, "raman_active": false, "kinetic_energy": "Ba 85%"}, {"frequency_cm-1": 88, "symmetry": "Bg", "relative_intensity": null, "raman_active": true, "kinetic_energy": "Ba 58%, O 33%"}, {"frequency_cm-1": 89, "symmetry": "Bu (⊥ b)", "relative_intensity": 1, "raman_active": false, "kinetic_energy": "Ba 86%"}, {"frequency_cm-1": 89, "symmetry": "Ag", "relative_intensity": null, "raman_active": true, "kinetic_energy": "Ba 60%, O 32%"}, {"frequency_cm-1": 93, "symmetry": "Au (∥ b)", "relative_intensity": 3, "raman_active": false, "kinetic_energy": "Ba 59%, O 39%"}, {"frequency_cm-1": 94, "symmetry": "Bu (⊥ b)", "relative_intensity": 0, "raman_active": false, "kinetic_energy": "Ba 78%, Nb 15%"}, {"frequency_cm-1": 94, "symmetry": "Ag", "relative_intensity": null, "raman_active": true, "kinetic_energy": "Ba 49%, O 47%"}, {"frequency_cm-1": 97, "symmetry": "Au (∥ b)", "relative_intensity": 0, "raman_active": false, "kinetic_energy": "Ba 85%"}, {"frequency_cm-1": 101, "symmetry": "Au (∥ b)", "relative_intensity": 3, "raman_active": false, "kinetic_energy": "Ba 49%, O 47%"}, {"frequency_cm-1": 103, "symmetry": "Au (∥ b)", "relative_intensity": 3, "raman_active": false, "kinetic_energy": "Ba 84%"}, {"frequency_cm-1": 106, "symmetry": "Bu (⊥ b)", "relative_intensity": 2, "raman_active": false, "kinetic_energy": "Ba 92%"}, {"frequency_cm-1": 106, "symmetry": "Bg", "relative_intensity": null, "raman_active": true, "kinetic_energy": "Ba 79%"}, {"frequency_cm-1": 112, "symmetry": "Ag", "relative_intensity": null, "raman_active": true, "kinetic_energy": "Ba 75%, O 17%"}, {"frequency_cm-1": 113, "symmetry": "Bg", "relative_intensity": null, "raman_active": true, "kinetic_energy": "Ba 71%, O 19%"}, {"frequency_cm-1": 114, "symmetry": "Bg", "relative_intensity": null, "raman_active": true, "kinetic_energy": "Ba 79%"}, {"frequency_cm-1": 115, "symmetry": "Ag", "relative_intensity": null, "raman_active": true, "kinetic_energy": "Ba 68%, O 29%"}, {"frequency_cm-1": 116, "symmetry": "Bg", "relative_intensity": null, "raman_active": true, "kinetic_energy": "Ba 86%"}, {"frequency_cm-1": 116, "symmetry": "Bu (⊥ b)", "relative_intensity": 6, "raman_active": false, "kinetic_energy": "O 60%, Ba 34%"}, {"frequency_cm-1": 116, "symmetry": "Au (∥ b)", "relative_intensity": 14, "raman_active": false, "kinetic_energy": "O 60%, Ba 32%"}, {"frequency_cm-1": 122, "symmetry": "Ag", "relative_intensity": null, "raman_active": true, "kinetic_energy": "Ba 72%, O 27%"}, {"frequency_cm-1": 123, "symmetry": "Bu (⊥ b)", "relative_intensity": 41, "raman_active": false, "kinetic_energy": "O 48%, Ba 32%, Nb 20%"}, {"frequency_cm-1": 124, "symmetry": "Bg", "relative_intensity": null, "raman_active": true, "kinetic_energy": "Ba 78%"}, {"frequency_cm-1": 129, "symmetry": "Au (∥ b)", "relative_intensity": 0, "raman_active": false, "kinetic_energy": "Ba 89%"}, {"frequency_cm-1": 129, "symmetry": "Ag", "relative_intensity": null, "raman_active": true, "kinetic_energy": "O 53%, Ba 43%"}, {"frequency_cm-1": 132, "symmetry": "Au (∥ b)", "relative_intensity": 8, "raman_active": false, "kinetic_energy": "O 78%"}, {"frequency_cm-1": 135, "symmetry": "Ag", "relative_intensity": null, "raman_active": true, "kinetic_energy": "Ba 85%"}, {"frequency_cm-1": 153, "symmetry": "Ag", "relative_intensity": null, "raman_active": true, "kinetic_energy": "O 88%", "motion": "turns O₂ groups"}, {"frequency_cm-1": 154, "symmetry": "Bg", "relative_intensity": null, "raman_active": true, "kinetic_energy": "O 90%"}, {"frequency_cm-1": 154, "symmetry": "Bu (⊥ b)", "relative_intensity": 52, "raman_active": false, "kinetic_energy": "Ba 48%, O 37%, Nb 15%"}, {"frequency_cm-1": 157, "symmetry": "Bu (⊥ b)", "relative_intensity": 1, "raman_active": false, "kinetic_energy": "O 92%"}, {"frequency_cm-1": 157, "symmetry": "Bg", "relative_intensity": null, "raman_active": true, "kinetic_energy": "Nb 49%, Ba 26%, O 26%"}, {"frequency_cm-1": 159, "symmetry": "Bg", "relative_intensity": null, "raman_active": true, "kinetic_energy": "O 92%"}, {"frequency_cm-1": 163, "symmetry": "Au (∥ b)", "relative_intensity": 4, "raman_active": false, "kinetic_energy": "O 89%"}, {"frequency_cm-1": 167, "symmetry": "Ag", "relative_intensity": null, "raman_active": true, "kinetic_energy": "O 93%"}, {"frequency_cm-1": 174, "symmetry": "Bg", "relative_intensity": null, "raman_active": true, "kinetic_energy": "O 86%"}, {"frequency_cm-1": 175, "symmetry": "Bu (⊥ b)", "relative_intensity": 3, "raman_active": false, "kinetic_energy": "O 62%, Nb 31%"}, {"frequency_cm-1": 178, "symmetry": "Au (∥ b)", "relative_intensity": 0, "raman_active": false, "kinetic_energy": "Nb 59%, O 35%"}, {"frequency_cm-1": 180, "symmetry": "Bu (⊥ b)", "relative_intensity": 0, "raman_active": false, "kinetic_energy": "O 59%, Nb 32%"}, {"frequency_cm-1": 183, "symmetry": "Bg", "relative_intensity": null, "raman_active": true, "kinetic_energy": "Nb 51%, O 31%, Ba 18%"}, {"frequency_cm-1": 185, "symmetry": "Ag", "relative_intensity": null, "raman_active": true, "kinetic_energy": "Nb 55%, O 27%, Ba 18%"}, {"frequency_cm-1": 192, "symmetry": "Bu (⊥ b)", "relative_intensity": 7, "raman_active": false, "kinetic_energy": "O 95%", "motion": "shifts O₂ groups"}, {"frequency_cm-1": 196, "symmetry": "Au (∥ b)", "relative_intensity": 2, "raman_active": false, "kinetic_energy": "O 92%", "motion": "shifts O₂ groups"}, {"frequency_cm-1": 283, "symmetry": "Bu (⊥ b)", "relative_intensity": 100, "raman_active": false, "kinetic_energy": "O 75%, Nb 19%"}, {"frequency_cm-1": 283, "symmetry": "Au (∥ b)", "relative_intensity": 0, "raman_active": false, "kinetic_energy": "O 62%, Nb 33%"}, {"frequency_cm-1": 285, "symmetry": "Ag", "relative_intensity": null, "raman_active": true, "kinetic_energy": "Nb 62%, O 37%"}, {"frequency_cm-1": 292, "symmetry": "Bg", "relative_intensity": null, "raman_active": true, "kinetic_energy": "O 98%"}, {"frequency_cm-1": 293, "symmetry": "Ag", "relative_intensity": null, "raman_active": true, "kinetic_energy": "O 95%"}, {"frequency_cm-1": 296, "symmetry": "Bu (⊥ b)", "relative_intensity": 0, "raman_active": false, "kinetic_energy": "O 98%"}, {"frequency_cm-1": 297, "symmetry": "Au (∥ b)", "relative_intensity": 0, "raman_active": false, "kinetic_energy": "O 82%, Nb 16%"}, {"frequency_cm-1": 297, "symmetry": "Ag", "relative_intensity": null, "raman_active": true, "kinetic_energy": "O 93%"}, {"frequency_cm-1": 299, "symmetry": "Au (∥ b)", "relative_intensity": 0, "raman_active": false, "kinetic_energy": "O 93%"}, {"frequency_cm-1": 304, "symmetry": "Bg", "relative_intensity": null, "raman_active": true, "kinetic_energy": "O 95%"}, {"frequency_cm-1": 309, "symmetry": "Bu (⊥ b)", "relative_intensity": 10, "raman_active": false, "kinetic_energy": "O 90%"}, {"frequency_cm-1": 323, "symmetry": "Ag", "relative_intensity": null, "raman_active": true, "kinetic_energy": "O 97%", "motion": "turns O₂ groups"}, {"frequency_cm-1": 325, "symmetry": "Bg", "relative_intensity": null, "raman_active": true, "kinetic_energy": "O 94%", "motion": "turns O₂ groups"}, {"frequency_cm-1": 329, "symmetry": "Bu (⊥ b)", "relative_intensity": 6, "raman_active": false, "kinetic_energy": "O 85%"}, {"frequency_cm-1": 336, "symmetry": "Au (∥ b)", "relative_intensity": 42, "raman_active": false, "kinetic_energy": "O 62%, Nb 36%"}, {"frequency_cm-1": 337, "symmetry": "Ag", "relative_intensity": null, "raman_active": true, "kinetic_energy": "O 64%, Nb 34%"}, {"frequency_cm-1": 341, "symmetry": "Bg", "relative_intensity": null, "raman_active": true, "kinetic_energy": "O 69%, Nb 29%"}, {"frequency_cm-1": 343, "symmetry": "Bu (⊥ b)", "relative_intensity": 36, "raman_active": false, "kinetic_energy": "O 69%, Nb 30%"}, {"frequency_cm-1": 343, "symmetry": "Au (∥ b)", "relative_intensity": 1, "raman_active": false, "kinetic_energy": "O 74%, Nb 19%", "motion": "shifts O₂ groups"}, {"frequency_cm-1": 368, "symmetry": "Bg", "relative_intensity": null, "raman_active": true, "kinetic_energy": "O 91%"}, {"frequency_cm-1": 385, "symmetry": "Ag", "relative_intensity": null, "raman_active": true, "kinetic_energy": "O 78%, Nb 20%"}, {"frequency_cm-1": 396, "symmetry": "Au (∥ b)", "relative_intensity": 0, "raman_active": false, "kinetic_energy": "O 83%"}, {"frequency_cm-1": 414, "symmetry": "Bu (⊥ b)", "relative_intensity": 1, "raman_active": false, "kinetic_energy": "O 99%", "motion": "stretches Nb–O"}, {"frequency_cm-1": 415, "symmetry": "Bg", "relative_intensity": null, "raman_active": true, "kinetic_energy": "O 99%", "motion": "stretches Nb–O"}, {"frequency_cm-1": 422, "symmetry": "Ag", "relative_intensity": null, "raman_active": true, "kinetic_energy": "O 98%", "motion": "stretches Nb–O"}, {"frequency_cm-1": 423, "symmetry": "Au (∥ b)", "relative_intensity": 7, "raman_active": false, "kinetic_energy": "O 98%"}, {"frequency_cm-1": 439, "symmetry": "Bu (⊥ b)", "relative_intensity": 16, "raman_active": false, "kinetic_energy": "O 99%", "motion": "stretches Nb–O"}, {"frequency_cm-1": 439, "symmetry": "Bg", "relative_intensity": null, "raman_active": true, "kinetic_energy": "O 98%", "motion": "stretches Nb–O"}, {"frequency_cm-1": 441, "symmetry": "Ag", "relative_intensity": null, "raman_active": true, "kinetic_energy": "O 98%", "motion": "stretches Nb–O"}, {"frequency_cm-1": 441, "symmetry": "Au (∥ b)", "relative_intensity": 4, "raman_active": false, "kinetic_energy": "O 97%", "motion": "stretches Nb–O"}, {"frequency_cm-1": 520, "symmetry": "Bu (⊥ b)", "relative_intensity": 90, "raman_active": false, "kinetic_energy": "O 87%", "motion": "stretches Nb–O"}, {"frequency_cm-1": 562, "symmetry": "Ag", "relative_intensity": null, "raman_active": true, "kinetic_energy": "O 94%", "motion": "stretches Nb–O"}, {"frequency_cm-1": 563, "symmetry": "Au (∥ b)", "relative_intensity": 0, "raman_active": false, "kinetic_energy": "O 94%", "motion": "stretches Nb–O"}, {"frequency_cm-1": 590, "symmetry": "Bg", "relative_intensity": null, "raman_active": true, "kinetic_energy": "O 85%", "motion": "stretches Nb–O"}, {"frequency_cm-1": 599, "symmetry": "Ag", "relative_intensity": null, "raman_active": true, "kinetic_energy": "O 89%", "motion": "stretches Nb–O"}, {"frequency_cm-1": 601, "symmetry": "Bu (⊥ b)", "relative_intensity": 82, "raman_active": false, "kinetic_energy": "O 88%", "motion": "stretches Nb–O"}, {"frequency_cm-1": 601, "symmetry": "Au (∥ b)", "relative_intensity": 39, "raman_active": false, "kinetic_energy": "O 89%", "motion": "stretches Nb–O"}, {"frequency_cm-1": 607, "symmetry": "Bg", "relative_intensity": null, "raman_active": true, "kinetic_energy": "O 88%", "motion": "stretches Nb–O"}, {"frequency_cm-1": 618, "symmetry": "Bu (⊥ b)", "relative_intensity": 49, "raman_active": false, "kinetic_energy": "O 87%", "motion": "stretches Nb–O"}, {"frequency_cm-1": 620, "symmetry": "Ag", "relative_intensity": null, "raman_active": true, "kinetic_energy": "O 86%", "motion": "stretches Nb–O"}, {"frequency_cm-1": 622, "symmetry": "Au (∥ b)", "relative_intensity": 94, "raman_active": false, "kinetic_energy": "O 86%", "motion": "stretches Nb–O"}, {"frequency_cm-1": 626, "symmetry": "Bg", "relative_intensity": null, "raman_active": true, "kinetic_energy": "O 86%", "motion": "stretches Nb–O"}, {"frequency_cm-1": 752, "symmetry": "Bu (⊥ b)", "relative_intensity": 36, "raman_active": false, "kinetic_energy": "O 99%", "motion": "stretches Nb–O"}, {"frequency_cm-1": 782, "symmetry": "Bg", "relative_intensity": null, "raman_active": true, "kinetic_energy": "O 95%", "motion": "stretches Nb–O"}, {"frequency_cm-1": 795, "symmetry": "Ag", "relative_intensity": null, "raman_active": true, "kinetic_energy": "O 94%", "motion": "stretches Nb–O"}, {"frequency_cm-1": 799, "symmetry": "Au (∥ b)", "relative_intensity": 0, "raman_active": false, "kinetic_energy": "O 94%", "motion": "stretches Nb–O"}, {"frequency_cm-1": 856, "symmetry": "Bg", "relative_intensity": null, "raman_active": true, "kinetic_energy": "O 100%", "motion": "stretches O–O"}, {"frequency_cm-1": 856, "symmetry": "Ag", "relative_intensity": null, "raman_active": true, "kinetic_energy": "O 100%", "motion": "stretches O–O"}]}, "structure": {"cell": {"a": 6.077, "b": 10.46, "c": 18.371, "beta": 91.43}, "sites": [["Ba", "4e", 0, 0.163, 0.25], ["Ba", "8f", 0.0027, 0.4992, 0.3608], ["Ba", "8f", 0.0112, 0.1641, 0.4774], ["Nb", "8f", 0.0063, 0.1672, 0.6699], ["O", "4e", 0, 0.6853, 0.25], ["O", "8f", 0.027, 0.0064, 0.6235], ["O", "8f", 0.1056, 0.4635, 0.5009], ["O", "8f", 0.208, 0.2436, 0.8928], ["O", "8f", 0.2201, 0.0964, 0.7572], ["O", "8f", 0.2413, 0.2563, 0.3722]], "relaxed_in": "r²SCAN", "starting_structure": "a calculated one from the Alexandria database"}, "ground_state": {"method": "r²SCAN", "program": "dft", "energy_above_hull_meV_per_atom": 0, "magnetic_order": "none"}, "notes_on_the_results": {"notes": ["The second strongest line, at 622 cm⁻¹, is 94% as strong as the strongest, so a small error could make them change places.", "The Born charges, as means over directions and each element's atoms, are 2.90 for Ba, 5.35 for Nb and −2.29 for O. A line's dipole needn't follow from the mean Born charges, since their principal values run from 2.08 to 3.72 for Ba and from −4.28 to −1.10 for O.", "The lowest vibration at Γ, at 17i cm⁻¹, is too near zero to tell whether the crystal would distort."]}, "run_times": {"this_property": ["r²SCAN DFPT Γ-point phonons, permittivity and Born charges with their ground state (36 atoms, 24 k-points, further k-points of its own for the field's response): 1.8 min on 16 vCPUs (AMD EPYC)."]}}